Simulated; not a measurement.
{"formula": "NaCaPuCl6", "space_group": "P-31c", "property": "magnetic ground state among collinear orders", "method": {"name": "r²SCAN+U (U = 1 eV on Pu)", "program": "dft", "known_error": "Our tests don't give its error for the magnetic order of a compound of Np or Pu, and it can choose the wrong order, or give one to a crystal that really has none."}, "notes": ["The moments are spins alone, and a site's is that within a sphere whose radius is about 0.4 of its atom's shortest bond.", "The values with spin–orbit coupling rest on a further run, with no atom moved and the spins started along c. All the others leave it out. A small change in an actinide's spin doesn't show that the coupling matters little.", "The moments on plutonium are the spins alone, without the orbital moment, which opposes the spin and is usually as large or larger. The real moments on plutonium, and their order, may be quite different, or they may vanish. With five 5f electrons plutonium's real moment is about 1 μB at most, and with six it is zero, so a larger spin here doesn't mean a larger real moment.", "This is the lowest state found from ten collinear starts.", "With spin–orbit coupling a gap in r²SCAN+U is usually too narrow, so it needn't be nearer the real one than the gap without."], "caution": "Some of these results are doubtful; see the notes after them.", "structure": {"cell": {"a": 7.044, "c": 12.087}, "sites": [["Na", "2b", 0, 0, 0], ["Ca", "2c", "1/3", "2/3", 0.25], ["Pu", "2d", "2/3", "1/3", 0.25], ["Cl", "12i", -0.0002, 0.3452, 0.628]], "relaxed_in": "r²SCAN+U (U = 1 eV on Pu)", "starting_structure": "a calculated one from the Alexandria database"}, "values": {"magnetic_order": "ferromagnetic", "kind_of_order_is_decided_in_this_method": false, "net_moment_μB_per_formula_unit": 5.0, "magnetisation_T": 0.22, "site_moments_μB": {"Pu": 4.72}, "with_spin_orbit": {"sizes_of_spin_moments_μB": {"Pu": 4.56}, "net_spin_moment_μB_per_formula_unit": 4.86}, "without_it_on_the_same_k_points": {"sizes_of_spin_moments_μB": {"Pu": 4.72}, "net_spin_moment_μB_per_formula_unit": 5.0}}, "ground_state": {"method": "r²SCAN+U", "program": "dft", "energy_above_hull_meV_per_atom": 22}, "notes_on_the_results": {"notes": ["The magnetic order is undecided, since the lowest states are too close to rank with confidence. One of them has opposed spins and no net moment, and the values are for another. The spins lie 7.0 Å or more apart and hardly couple, so they would be paramagnetic at all but the lowest temperatures.", "An order of the f orbitals strains the crystal by up to 0.5%, which is averaged out in the structure that is given.", "The electrons with a U may settle in several states, and this is the lowest that a search found in this cell. The orbitals with a U have less symmetry than the starting structure, and the atoms were free to follow. A run that starts from free atoms' orbitals, with high parallel spins, ends instead in a metal. That lies 56 meV per atom above the lowest state that a search of the orbitals finds, with both on a starting guess that a learned potential had relaxed and DFT hadn't."]}}